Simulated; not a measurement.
{"series": "Ta on Sb's site in different crystals", "what_changes": "the host, in order of its band gap", "about": "These values are gathered from the members' own records, and the series may have further members that aren't given here. A pair of members is compared in the methods that have both. The methods disagree on it if two put it in opposite orders, each by more than any stated margin, and it's otherwise too close to tell if one is within that margin. Signs are counted likewise. A percentage is null where the mean size is within the margin. Agreement between methods doesn't show that they're right.", "quantities": [{"quantity": "the donor level, at which it stops being positive, in eV below the conduction-band bottom", "methods_and_checks": ["Each member is one guest atom in a supercell at one k-point, corrected for the cell's size, and usually by a larger cell in r²SCAN, which in narrow gaps has four. With VASP its structures were searched for in PBEsol and relaxed in r²SCAN, with rVV10 where that is named. The hybrids HSE06 and DD-RSH-CAM, in our DFT code, start mainly from those and from each other's, and r²SCAN's levels are set against HSE06's band edges, so the three aren't independent. Spin–orbit coupling is left out. Where an element has several sites, members may be on different ones. A value that isn't settled is left out, and the members' own records have further doubts. On 104 measured levels r²SCAN was 14% of the gap off on average, which passed our mark. It missed on 3d metals on a site and in Ge. On 105 measured levels HSE06 was 13% of the gap off on average, which passed our mark. It missed on 3d metals on a site, on interstitials and in Ge. On 98 measured levels DD-RSH-CAM was 16% of the gap off on average, which passed our mark. It missed on 3d metals on a site, on interstitials, in Ge, on single acceptors, on interstitial hydrogen and on 3d metals. The tests of the method as it's run here weren't blind: the calculation, and our rules for which values count, were refined after results on those cases had been seen, though nothing was fitted to them. In earlier blind tests against measurement, all three passed our mark on hydrogen and missed it on single donors, and r²SCAN passed it on 3d metals and missed it on single acceptors. A level in the gap is never negative, so the tally of signs says nothing here."], "members": [{"member": "Sb2Te3 (R-3m)", "note": "A spread carrier makes it less sure in HSE06. It isn't settled in DD-RSH-CAM.", "r²SCAN+rVV10": 0.01, "HSE06": 0.05}, {"member": "BiSbTe3 (P2/m)", "r²SCAN+rVV10": 0.06, "HSE06": 0.08, "DD-RSH-CAM": 0.04}, {"member": "Sb2S3 (Pnma)", "note": "It is (+1/−1) in each method.", "r²SCAN+rVV10": 0.41, "HSE06": 0.34, "DD-RSH-CAM": 0.35}], "agreement": {"margin": 0.05, "all methods": {"on_each_member's_sign": {"agree": 1, "disagree": 0, "too_close_to_tell": 2}, "on_each_pair's_order": {"agree": 2, "disagree": 0, "too_close_to_tell": 1}}, "HSE06 against r²SCAN+rVV10": {"on_each_member's_sign": {"agree": 2, "disagree": 0, "too_close_to_tell": 1}, "on_each_pair's_order": {"agree": 2, "disagree": 0, "too_close_to_tell": 1}, "mean_difference": -0.00333, "mean_absolute_difference_as_percent_of_the_mean_size": 27.1, "mean_absolute_difference_in_changes_between_members_as_percent_of_their_mean_size": 27.5}, "DD-RSH-CAM against r²SCAN+rVV10": {"on_each_member's_sign": {"agree": 1, "disagree": 0, "too_close_to_tell": 1}, "on_each_pair's_order": {"agree": 1, "disagree": 0}, "mean_difference": -0.04, "mean_absolute_difference_as_percent_of_the_mean_size": 17.0, "mean_absolute_difference_in_changes_between_members_as_percent_of_their_mean_size": 11.4}}}, {"quantity": "formation energy from the elements at 0 K, with the Fermi level in mid-gap, in eV", "methods_and_checks": ["The guest comes from its element at 0 K, and any atom that it replaces returns to its own, so no compound limits their chemical potentials. The Fermi level is in the middle of HSE06's gap, and each method has its own lowest charge there. The elements have r²SCAN's structures and magnetic orders in each method, but for weak moments and moves worth under 0.05 eV, and any change that r²SCAN found in a larger supercell is added in each. Unless it's noted otherwise, the r²SCAN and rev-vdW-DF2 values are VASP's, shifted by our DFT code's difference from it on single points in r²SCAN. The HSE06 value comes from the same code and supercells as its levels, with no dispersion forces. The rev-vdW-DF2 value comes from single points in VASP on r²SCAN's structures and spins, at each charge within 0.5 eV of the lowest in r²SCAN. HSE06's and rev-vdW-DF2's formation energies haven't been checked against measurements."], "members": [{"member": "Sb2Te3 (R-3m)", "note": "HSE06's value rests on elemental Ta, and a hybrid is poorly suited to a metal with partly filled d bands.", "r²SCAN+rVV10": 0.15, "HSE06": -0.02, "rev-vdW-DF2": 0.47}, {"member": "BiSbTe3 (P2/m)", "note": "HSE06's value rests on elemental Ta, and a hybrid is poorly suited to a metal with partly filled d bands.", "r²SCAN+rVV10": 0.19, "HSE06": -0.01, "rev-vdW-DF2": 0.5}, {"member": "Sb2S3 (Pnma)", "note": "HSE06's value rests on elemental Ta, and a hybrid is poorly suited to a metal with partly filled d bands.", "r²SCAN+rVV10": -1.75, "HSE06": -1.94, "rev-vdW-DF2": -1.34}], "agreement": {"margin": 0.1, "all methods": {"on_each_member's_sign": {"agree": 1, "disagree": 0, "too_close_to_tell": 2}, "on_each_pair's_order": {"agree": 2, "disagree": 0, "too_close_to_tell": 1}}, "HSE06 against r²SCAN+rVV10": {"on_each_member's_sign": {"agree": 1, "disagree": 0, "too_close_to_tell": 2}, "on_each_pair's_order": {"agree": 2, "disagree": 0, "too_close_to_tell": 1}, "mean_difference": -0.187, "mean_absolute_difference_as_percent_of_the_mean_size": 26.8, "mean_absolute_difference_in_changes_between_members_as_percent_of_their_mean_size": 1.5}, "rev-vdW-DF2 against r²SCAN+rVV10": {"on_each_member's_sign": {"agree": 3, "disagree": 0}, "on_each_pair's_order": {"agree": 2, "disagree": 0, "too_close_to_tell": 1}, "mean_difference": 0.347, "mean_absolute_difference_as_percent_of_the_mean_size": 49.8, "mean_absolute_difference_in_changes_between_members_as_percent_of_their_mean_size": 5.2}}}]}